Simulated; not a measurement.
{"formula": "Ti2Pd4Zn3", "space_group": "C2/m", "property": "electric field gradients and quadrupole couplings", "method": {"name": "r²SCAN", "program": "our DFT code", "known_error": "In our tests on 74 crystals, 83 quadrupole couplings of various elements lay typically 10% from the measured ones, and within 25% four times in five, though small ones can be far off."}, "notes": ["The gradients are for atoms at rest. Vzz is the tensor's principal value of largest size. A coupling is the size of eQVzz/h, for the isotope's tabulated quadrupole moment Q (Stone, IAEA, INDC(NDS)-0833, 2021). A site's number counts its element's sites in the structure's order."], "caution": "Some of these results are doubtful; see the notes after them.", "structure": {"cell": {"a": 8.406, "b": 3.881, "c": 8.306, "beta": 105.31}, "sites": [["Ti", "4i", 0.3256, 0, 0.7801], ["Pd", "4i", 0.0151, 0, 0.3315], ["Pd", "4i", 0.3375, 0, 0.1106], ["Zn", "2a", 0, 0, 0], ["Zn", "4i", 0.3416, 0, 0.4437]], "relaxed_in": "r²SCAN", "starting_structure": "a calculated one from the Alexandria database"}, "values": {"sites": {"Ti": {"Vzz_1e21_V_per_m2": 2.26, "asymmetry": 0.27, "isotope": "49Ti", "quadrupole_coupling_size_MHz": 13.5, "highest_NQR_line_MHz": 2.87}, "Pd1": {"Vzz_1e21_V_per_m2": -2.85, "asymmetry": 0.95, "isotope": "105Pd", "quadrupole_coupling_size_MHz": 45.4, "highest_NQR_line_MHz": 12.1}, "Pd2": {"Vzz_1e21_V_per_m2": 2.06, "asymmetry": 0.52, "isotope": "105Pd", "quadrupole_coupling_size_MHz": 32.8, "highest_NQR_line_MHz": 9.4}, "Zn1": {"Vzz_1e21_V_per_m2": -0.8, "asymmetry": 0.9, "Vzz_axis": "at 47° to its shortest bond (to Pd)", "isotope": "67Zn", "quadrupole_coupling_size_MHz": 2.37, "highest_NQR_line_MHz": 0.638}, "Zn2": {"Vzz_1e21_V_per_m2": -2.0, "asymmetry": 0.52, "Vzz_axis": "at 35° to its shortest bond (to Zn)", "isotope": "67Zn", "quadrupole_coupling_size_MHz": 5.91, "highest_NQR_line_MHz": 1.69}}}, "ground_state": {"method": "r²SCAN", "program": "our DFT code", "energy_above_hull_meV_per_atom": 21, "magnetic_order": "none"}, "notes_on_the_results": {"notes": ["The gradient at Pd1 and Pd2 is what is left of large parts that cancel. In our repeats of gradients over 0.3 × 10²¹ V/m² that passed our other checks, our DFT code's and VASP's sizes differed by over a quarter at 3 of 36 sites of Pd and 12 of 55 of Pt.", "At Ti, Pd1 and Pd2, a coarser mesh of k-points may change the gradient by up to a quarter, or by 0.04 × 10²¹ V/m² where it is small.", "Where the asymmetry is near 1, Vzz's sign and axis say little."]}, "run_times": {"this_property": ["Our DFT code, r²SCAN single point with electric field gradients, 2 runs (9 atoms): 19 s (1,536 k-points) and 41 s (3,072 k-points) on 16 vCPUs (AMD EPYC)."]}}